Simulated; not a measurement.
{"formula": "SrSn2Se4", "space_group": "Fdd2", "property": "the gap in a hybrid made for molecules, with unscreened exchange at long range", "method": {"name": "a long-range corrected hybrid, starting from the crystal as relaxed in r²SCAN+rVV10", "program": "dft", "settings": {"hybrid": "LC-wPBE"}, "run_in": "LC-ωPBE", "as_run": ["The DFT code calculated the crystal as relaxed in r²SCAN+rVV10, with no atom moved, in LC-ωPBE, which has no exact exchange at short range and 100% at long range, on PBE."], "in_general": "CAM-B3LYP (Yanai et al., 2004) and LC-ωPBE (Vydrov and Scuseria, 2006) lack a crystal's screening. Spin–orbit coupling and zero-point motion are left out. Allowing for those, in our tests CAM-B3LYP's gaps were 1 to 3 eV too wide in semiconductors and main-group oxides, and LC-ωPBE's 4 to 5, reaching 5 and 7 with partly filled d shells. CAM-B3LYP was within about 1 eV in alkali halides and alkaline-earth fluorides. The DFT code gives the levels and the moments. Our own scripts find the band edges, taking levels between the k-mesh's points from a like hybrid of shorter range."}, "notes": ["The DFT code calculated the crystal as relaxed in r²SCAN+rVV10, with no atom moved, in LC-ωPBE, which has no exact exchange at short range and 100% at long range, on PBE."], "values": {"band_gap_by_LC-ωPBE_in_eV": 6.1}, "structure": {"cell": {"a": 21.085, "b": 21.079, "c": 15.098}, "sites": [["Sr", "8a", 0, 0, 0], ["Sr", "8a", 0, 0, 0.4777], ["Sr", "16b", 0.0031, 0.2465, 0.9911], ["Sn", "16b", 0.0575, 0.1259, 0.1938], ["Sn", "16b", 0.0856, 0.3764, 0.2714], ["Sn", "16b", 0.1064, 0.3744, 0.7759], ["Sn", "16b", 0.1126, 0.1247, 0.7525], ["Se", "16b", 0.0376, 0.3744, 0.5915], ["Se", "16b", 0.0249, 0.1221, 0.8676], ["Se", "16b", 0.0147, 0.1274, 0.3503], ["Se", "16b", 0.0299, 0.3763, 0.0771], ["Se", "16b", 0.1099, 0.2228, 0.6539], ["Se", "16b", 0.1101, 0.028, 0.6511], ["Se", "16b", 0.1191, 0.2224, 0.1422], ["Se", "16b", 0.1191, 0.0288, 0.1432]], "relaxed_in": "r²SCAN+rVV10", "starting_structure": "a measured one from the Crystallography Open Database"}, "notes_on_the_results": {"notes": ["Band gap (LC-ωPBE): 6.10 eV, indirect, from Γ to a point near k = (0, 0, 0.39). At their nearest, the two edges' k-points lie 0.16 Å⁻¹ apart. The least direct gap is 6.13 eV, at a point near k = (0, 0, 0.33). r²SCAN+rVV10's own gap is 1.50 eV, from a point near k = (0.28, 0, 0.32) to a point near k = (0, 0, 0.39), and its least direct gap is 1.53 eV. Here k is in the reciprocal axes of the conventional cell."]}, "run_times": {"this_calculation": ["LC-ωPBE single point (56 atoms, 4 k-points): 16 min on 32 vCPUs (AMD EPYC).", "The DFT code, double-range-separated hybrid single point with band energies (56 atoms, 4 k-points, bands at 3 k-points): 24 min on 32 vCPUs (AMD EPYC).", "Together these used 21 vCPU-hours."]}}